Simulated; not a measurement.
{"formula": "Y2Rh5Sb3", "space_group": "Cmc2_1", "property": "electric field gradients and quadrupole couplings", "method": {"name": "r²SCAN", "program": "dft", "known_error": "In our tests on 74 crystals, 83 quadrupole couplings of various elements lay typically 10% from the measured ones, and within 25% four times in five, though small ones can be far off."}, "notes": ["The gradients are for atoms at rest. Vzz is the tensor's principal value of largest size. A coupling is the size of eQVzz/h, for the isotope's tabulated quadrupole moment Q (Stone, IAEA, INDC(NDS)-0833, 2021). A site's number counts its element's sites in the structure's order.", "Spin–orbit coupling is left out, which can move the gradients at and beside Sb. In our tests it moved some heavy elements' by next to nothing, and Bi's in Bi₂Se₃ by over half."], "caution": "Some of these results are doubtful; see the notes after them.", "values": {"sites": {"Y1": {"Vzz_1e21_V_per_m2": 3.63, "asymmetry": 0.81}, "Y2": {"Vzz_1e21_V_per_m2": 4.41, "asymmetry": 0.55}, "Rh1": {"Vzz_1e21_V_per_m2": 5.67, "asymmetry": 0.21}, "Rh2": {"Vzz_1e21_V_per_m2": -1.31, "asymmetry": 0.01}, "Rh3": {"Vzz_1e21_V_per_m2": 4.1, "asymmetry": 0.96}, "Rh4": {"Vzz_1e21_V_per_m2": 2.02, "asymmetry": 0.77}, "Rh5": {"Vzz_1e21_V_per_m2": -5.36, "asymmetry": 0.37}, "Sb1": {"Vzz_1e21_V_per_m2": -4.45, "asymmetry": 0.33, "Vzz_axis": "at 41° to its shortest bond (to Rh)", "isotope": "121Sb", "quadrupole_coupling_size_MHz": 58.4, "highest_NQR_line_MHz": 17.2}, "Sb2": {"Vzz_1e21_V_per_m2": 4.95, "asymmetry": 0.28, "Vzz_axis": "towards a neighbouring Rh", "isotope": "121Sb", "quadrupole_coupling_size_MHz": 65.1, "highest_NQR_line_MHz": 19.2}, "Sb3": {"Vzz_1e21_V_per_m2": -6.52, "asymmetry": 0.11, "Vzz_axis": "along a", "isotope": "121Sb", "quadrupole_coupling_size_MHz": 85.6, "highest_NQR_line_MHz": 25.6}}}, "structure": {"cell": {"a": 4.338, "b": 25.248, "c": 6.994}, "sites": [["Y", "4a", 0, 0.0122, 0], ["Y", "4a", 0, 0.3211, 0.0543], ["Rh", "4a", 0, 0.1017, 0.3842], ["Rh", "4a", 0, 0.2061, 0.8925], ["Rh", "4a", 0, 0.2215, 0.3099], ["Rh", "4a", 0, 0.3781, 0.4924], ["Rh", "4a", 0, 0.4466, 0.1544], ["Sb", "4a", 0, 0.11, 0.7614], ["Sb", "4a", 0, 0.2807, 0.6105], ["Sb", "4a", 0, 0.4476, 0.7758]], "relaxed_in": "r²SCAN", "starting_structure": "a calculated one from the Alexandria database"}, "ground_state": {"method": "r²SCAN", "program": "dft", "energy_above_hull_meV_per_atom": 82, "magnetic_order": "none"}, "notes_on_the_results": {"notes": ["By Löwdin's projections, Sb1's p orbital along the axis of Vzz holds 1.18 electrons, and the two across it 1.13 each on average; Sb2's p orbital along the axis of Vzz holds 1.12 electrons, and the two across it 1.12 each on average; Sb3's p orbital along the axis of Vzz holds 1.20 electrons, and the two across it 1.16 each on average. These counts move charge from anions to cations, so they compare only between sites with like neighbours, and to about 0.03 electron. In our tests an imbalance of under 0.2 electron followed the gradient poorly.", "At Y1, Y2, Rh1, Rh2, Rh3, Rh4 and Rh5, a coarser mesh of k-points may change the gradient by up to a quarter, or by 0.04 × 10²¹ V/m² where it is small.", "Where the asymmetry is near 1, Vzz's sign and axis say little.", "The remaining notes are on the crystal's structure and ground state.", "Started from a learned potential's guess instead, DFT relaxes the crystal into another form, with space group Cmc2_1 and 18.79 Å³ per atom, which is 20 meV per atom lower, and which the energy above the hull doesn't count."]}, "run_times": {"this_property": ["r²SCAN single point with electric field gradients, 2 runs (20 atoms): 35 s (288 k-points) and 77 s (560 k-points) on 16 vCPUs (AMD EPYC).", "r²SCAN single point (20 atoms, 288 k-points): 81 s on 16 vCPUs (Intel Xeon).", "Together these used 51 vCPU-minutes."]}}